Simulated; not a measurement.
{"formula": "La2Ti2O7", "space_group": "Fd-3m", "property": "infrared spectrum", "method": {"name": "r²SCAN, from the harmonic vibrations at Γ and the Born charges", "program": "dft", "known_error": "In our tests of r²SCAN on 200 measured infrared and Raman lines of 41 crystals, half of the frequencies were within 1.6% and nine in ten within 7%, soft ones worst, but no intensity was compared with a measurement."}, "notes": ["By symmetry, the optical modes are A1g + Eg + 4T2g, seen in Raman spectra alone; 7T1u, seen in infrared spectra alone; and 3A2u + 3Eu + 2T1g + 4T2u, seen in neither.", "Only a few kinds of bond are examined in naming a mode's motion, so it may also stretch others.", "The lines are at their harmonic, transverse frequencies, and a negative one is imaginary. Stability away from Γ wasn't calculated. Intensities are areas, averaged over directions and for a mole of the formula as it's written. A relative one has the largest as 100, and is null where symmetry forbids the line. Only the main shares of the kinetic energy are given.", "The remaining notes are on the crystal's structure and ground state.", "In a wide-gap oxide of Ti, V, Nb, Ta, Mo or W, the gap in r²SCAN is typically 0 to 15% below the measured edge of absorption, by our tests."], "caution": "Some of these results are doubtful; see the notes after them.", "structure": {"origin_choice": 2, "cell": {"a": 10.428}, "sites": [["La", "16c", 0, 0, 0], ["Ti", "16d", 0.5, 0.5, 0.5], ["O", "8a", 0.125, 0.125, 0.125], ["O", "48f", 0.428, 0.125, 0.125]], "relaxed_in": "r²SCAN", "starting_structure": "a calculated one from the Open Quantum Materials Database"}, "values": {"infrared_active_lines": 7, "strongest_line_cm-1": null, "as_calculated_for_the_unstable_structure": {"strongest_line_cm-1": null, "its_intensity_km_per_mol": null, "total_intensity_km_per_mol": 19726, "highest_polar_longitudinal_frequency_cm-1": 669, "lines": [{"frequency_cm-1": -100, "symmetry": "T1u", "relative_intensity": 100, "raman_active": false, "kinetic_energy": "Ti 76%, O 19%", "motion": "stretches Ti–O"}, {"frequency_cm-1": -98, "symmetry": "T2u", "relative_intensity": null, "raman_active": false, "kinetic_energy": "Ti 98%", "motion": "stretches Ti–O"}, {"frequency_cm-1": 35, "symmetry": "T2u", "relative_intensity": null, "raman_active": false, "kinetic_energy": "La 100%"}, {"frequency_cm-1": 91, "symmetry": "Eu", "relative_intensity": null, "raman_active": false, "kinetic_energy": "La 93%"}, {"frequency_cm-1": 127, "symmetry": "T1u", "relative_intensity": 35, "raman_active": false, "kinetic_energy": "La 68%, O 28%"}, {"frequency_cm-1": 145, "symmetry": "T1u", "relative_intensity": 27, "raman_active": false, "kinetic_energy": "La 49%, O 47%"}, {"frequency_cm-1": 201, "symmetry": "Eu", "relative_intensity": null, "raman_active": false, "kinetic_energy": "O 85%"}, {"frequency_cm-1": 261, "symmetry": "T1u", "relative_intensity": 5, "raman_active": false, "kinetic_energy": "O 89%"}, {"frequency_cm-1": 266, "symmetry": "T2u", "relative_intensity": null, "raman_active": false, "kinetic_energy": "O 99%"}, {"frequency_cm-1": 270, "symmetry": "T1g", "relative_intensity": null, "raman_active": false, "kinetic_energy": "O 100%"}, {"frequency_cm-1": 275, "symmetry": "A2u", "relative_intensity": null, "raman_active": false, "kinetic_energy": "La 40%, O 40%, Ti 21%"}, {"frequency_cm-1": 301, "symmetry": "T2g", "relative_intensity": null, "raman_active": true, "kinetic_energy": "O 100%"}, {"frequency_cm-1": 305, "symmetry": "Eg", "relative_intensity": null, "raman_active": true, "kinetic_energy": "O 100%"}, {"frequency_cm-1": 326, "symmetry": "A2u", "relative_intensity": null, "raman_active": false, "kinetic_energy": "La 59%, Ti 21%, O 20%"}, {"frequency_cm-1": 332, "symmetry": "T1u", "relative_intensity": 8, "raman_active": false, "kinetic_energy": "Ti 50%, O 49%"}, {"frequency_cm-1": 408, "symmetry": "T1u", "relative_intensity": 16, "raman_active": false, "kinetic_energy": "O 84%, La 15%"}, {"frequency_cm-1": 422, "symmetry": "T2g", "relative_intensity": null, "raman_active": true, "kinetic_energy": "O 100%"}, {"frequency_cm-1": 430, "symmetry": "A2u", "relative_intensity": null, "raman_active": false, "kinetic_energy": "Ti 59%, O 41%"}, {"frequency_cm-1": 434, "symmetry": "Eu", "relative_intensity": null, "raman_active": false, "kinetic_energy": "Ti 80%", "motion": "stretches Ti–O"}, {"frequency_cm-1": 468, "symmetry": "T1g", "relative_intensity": null, "raman_active": false, "kinetic_energy": "O 100%", "motion": "stretches Ti–O"}, {"frequency_cm-1": 493, "symmetry": "T1u", "relative_intensity": 0, "raman_active": false, "kinetic_energy": "O 61%, Ti 37%", "motion": "stretches Ti–O"}, {"frequency_cm-1": 495, "symmetry": "A1g", "relative_intensity": null, "raman_active": true, "kinetic_energy": "O 100%"}, {"frequency_cm-1": 495, "symmetry": "T2u", "relative_intensity": null, "raman_active": false, "kinetic_energy": "O 98%", "motion": "stretches Ti–O"}, {"frequency_cm-1": 556, "symmetry": "T2g", "relative_intensity": null, "raman_active": true, "kinetic_energy": "O 100%"}, {"frequency_cm-1": 716, "symmetry": "T2g", "relative_intensity": null, "raman_active": true, "kinetic_energy": "O 100%", "motion": "stretches Ti–O"}]}}, "ground_state": {"method": "r²SCAN", "program": "dft", "energy_above_hull_meV_per_atom": 62, "magnetic_order": "none"}, "notes_on_the_results": {"notes": ["The mode at 100i cm⁻¹ would give the strongest line if its frequency were real. No line or strength counts as a value, since the structure is unstable.", "The Born charges, as means over directions and each element's atoms, are 4.16 for La, 6.52 for Ti and −3.05 for O. A line's dipole needn't follow from the mean Born charges, since their principal values run from −4.90 to −1.88 for O.", "An imaginary frequency means that in r²SCAN the crystal would distort along that vibration. Moving the atoms along the vibration at 100i cm⁻¹ would lower the space group to I4_1md, R3m or Ima2, or further, depending on how its components are combined.", "The remaining notes are on the crystal's structure and ground state.", "The crystal lies 62 meV per atom above another structure of this formula, a measured one (COD 1001022) in space group P2_1."]}, "run_times": {"this_property": ["r²SCAN DFPT Γ-point phonons, permittivity and Born charges with their ground state (22 atoms, 3×3×3 k-mesh, further k-points of its own for the field's response): 36 s on 16 vCPUs (Intel Xeon)."]}}